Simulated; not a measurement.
{"formula": "CaScH5", "space_group": "C2/c", "property": "spin–orbit splittings at the band edges", "method": {"name": "r²SCAN with spin–orbit coupling", "program": "dft", "known_error": "In our tests on 11 semiconductors with no atom heavier than tellurium, r²SCAN's split-off energies were typically 5% under the measured ones (in Carrier and Wei, arXiv:cond-mat/0403409), while its gaps are usually too narrow, and its spin splittings have had only one test against measurement (Sakano et al., arXiv:1205.3005)."}, "notes": ["The bands, and so the gap, were made self-consistent with spin–orbit coupling, with no atom moved.", "The crystal has an inversion, which with time reversal keeps every level twofold, so no band's spins are split.", "Coordinates of k are in the reciprocal axes of the conventional cell.", "The remaining notes are on the crystal's structure and ground state.", "The gap in r²SCAN is typically 20 to 30% too narrow, by our tests."], "structure": {"cell": {"a": 3.888, "b": 14.187, "c": 5.082, "beta": 92.62}, "sites": [["Ca", "4e", 0, 0.1741, 0.25], ["Sc", "4e", 0, 0.4254, 0.25], ["H", "4e", 0, 0.8739, 0.25], ["H", "8f", 0.0036, 0.3141, 0.0073], ["H", "8f", 0.229, 0.463, 0.5953]], "relaxed_in": "r²SCAN", "starting_structure": "a calculated one, made by putting other elements into a structure from the Materials Project or the Crystallography Open Database and relaxing it with the learned potential PET-OMat"}, "values": {"r²SCAN_gap_without_the_coupling_eV": 1.46, "r²SCAN_gap_with_the_coupling_eV": 1.46, "valence_top_at": "Γ", "conduction_bottom_at": "near k = (0.53, 0, 0.06)", "valence_spin_splitting_meV": 0, "valence_spin_splitting_coefficient_α_eV_Å": 0, "conduction_spin_splitting_meV": 0, "conduction_spin_splitting_coefficient_α_eV_Å": 0}, "ground_state": {"method": "r²SCAN", "program": "dft", "energy_above_hull_meV_per_atom": 34, "magnetic_order": "none"}, "notes_on_the_results": {"notes": ["Without the coupling, neither edge is a threefold level that lies clear of the other bands, so no split-off energy is given."]}, "run_times": {"this_property": ["r²SCAN+SOC single point with band energies (14 atoms, 72 k-points, with a search for the band edges over many further k-points): 19 s on 16 vCPUs (Intel Xeon)."]}}